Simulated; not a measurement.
{"stack": "orthorhombic HfO₂(100) on amorphous SiO₂", "model": "The clean cell has 261 atoms and is 11.3 × 11.3 Å in the plane. It repeats 13 Å of orthorhombic HfO₂ and 13 Å of amorphous SiO₂, with no vacuum. The periodic stack has 13 Å of orthorhombic HfO₂(100), at its own lattice, and 13 Å of amorphous SiO₂, with two abrupt interfaces and no hydrogen. The crystal's longest axis is normal to the interfaces, so it is polarised along them, and not across them. The glass was melted and quenched between the crystal's faces, with springs to keep the crystal whole, on the learned potential NEP89, and then annealed on the learned potential PET-MAD, while a restraint kept the layers from polarising along the normal. This one was chosen from 8 that r²SCAN relaxed, by their energies, gaps, built-in fields and odd coordinations. r²SCAN aged it by keeping whichever of 210 local disturbances lowered it, and relaxed its atoms and its period. It is one model of many possible local structures.", "method": "Plane-wave PAW DFT, with waves that fade out about a cutoff of 510 eV and end at 561, the one k-point (¼, ¼, ¼) and 0.01 eV of Gaussian smearing. The meta-GGA r²SCAN and the screened hybrid HSE06 each relaxed all the atoms, at a fixed lattice. A layer's band edges are calculated apart, in the same functional on a k-mesh, and lined up by the potential at its inner atoms. They are the bulk material's, and lack a thin layer's confinement, though a monolayer's are those of the lone sheet. A crystal's have r²SCAN's shift from spin–orbit coupling, which nothing else has, and a glass's lie in the tails of its bands. The edges of orthorhombic HfO₂ are its own crystal's, with the stack's lattice, over the whole zone and with r²SCAN's shift from spin–orbit coupling. The edges of amorphous SiO₂ are the mean highest filled and lowest empty levels of 6 bulk cells of about 110 atoms, less any on an atom that lacks a bond. They lie in its bands' tails, lack spin–orbit coupling, and in HSE06 scatter by 0.03 and 0.02 eV. Learned potentials quenched those cells, which were picked from more for a low energy and a wide gap, and DFT relaxed them.", "known_errors": "Against 36 measured valence offsets at insulators, HSE06 was 0.73 eV off on average (36% of their size), mostly too low. That missed our marks, but beat predicting no change between like cases. Against 21 measured barriers for electrons, counted from either edge of the channel, HSE06 was 0.62 eV off on average (19% of their size). That missed our marks, but beat predicting no change between like cases. Laboratories differ by over 1 eV on several of these pairs, and many samples have an interlayer that these stacks lack. This stack's HSE06 barrier for holes from orthorhombic HfO₂ into amorphous SiO₂, as a mean over its interfaces, is 0.52 eV (52%) under the median of 2 laboratories' measurements. So small an interface with a glass has a dipole of its own: over the unstrained models of SiO₂ on Si(001), HSE06's barrier for holes runs from 3.4 to 4.1 eV, a range of 18%. G₀W₀'s edges aren't shown to be better than the hybrids'. It has no vertex terms or vibrations, its gap of Si is 1.41 eV, or 26% over the 1.12 measured at room temperature, and a start from r²SCAN made seven crystals' gaps 6 to 15% narrower.", "band_offsets": [{"at": "interface 1, orthorhombic HfO₂(100) under amorphous SiO₂", "from": "orthorhombic HfO₂", "into": "amorphous SiO₂", "barrier for holes, eV": {"HSE06": 0.56, "HISS": 0.6, "TASK": 0.56, "r²SCAN": 0.49}, "barrier for electrons, eV": {"HSE06": 0.88, "HISS": 1.03, "TASK": 2.14, "r²SCAN": 0.99}}, {"at": "interface 2, orthorhombic HfO₂(100) over amorphous SiO₂", "from": "orthorhombic HfO₂", "into": "amorphous SiO₂", "barrier for holes, eV": {"HSE06": 0.42, "HISS": 0.45, "TASK": 0.4, "r²SCAN": 0.35}, "barrier for electrons, eV": {"HSE06": 1.02, "HISS": 1.18, "TASK": 2.29, "r²SCAN": 1.13}}], "layers": [{"material": "orthorhombic HfO₂", "heights_angstrom": [0.0, 12.9], "bulk_gap_eV": {"HSE06": 6.03, "HISS": 6.91, "TASK": 5.81, "r²SCAN": 4.89}, "the edges' shifts by G₀W₀ from HSE06, in the bulk crystal, eV": {"valence": -0.82, "conduction": 0.05}, "HSE06's slope of an electron's energy along z, eV/nm, by a fit that is drawn towards zero where the sites scatter": -0.05}, {"material": "amorphous SiO₂", "heights_angstrom": [12.9, 25.8], "bulk_gap_eV": {"HSE06": 7.47, "HISS": 8.54, "TASK": 8.5, "r²SCAN": 6.36}, "HSE06's slope of an electron's energy along z, eV/nm, by a fit that is drawn towards zero where the sites scatter": 0.15}], "this_cell's_own_gap_at_its_k_point_eV": {"HSE06": 5.97, "HISS": 6.82, "TASK": 5.7, "r²SCAN": 4.77}, "structure_in_HSE06": {"lattice_angstrom": [[11.261, 0.0, 0.0], [0.051, 11.299, 0.0], [0.0, 0.0, 25.829]], "symbols": ["Hf", "Hf", "Hf", "Hf", "Hf", "Hf", "Hf", "Hf", "Hf", "Hf", "Hf", "Hf", "Hf", "Hf", "Hf", "Hf", "Hf", "Hf", "Hf", "Hf", "Hf", "Hf", "Hf", "Hf", "Hf", "Hf", "Hf", "Hf", "Hf", "Hf", "Hf", "Hf", "Hf", "Hf", "Hf", "Hf", "Hf", "Hf", "Hf", "Hf", "Hf", "Hf", "Hf", "Hf", "Hf", "Hf", "Hf", "Hf", "Hf", "Hf", "O", "O", "O", "O", "O", "O", "O", "O", "O", "O", "O", "O", "O", "O", "O", "O", "O", "O", "O", "O", "O", "O", "O", "O", "O", "O", "O", "O", "O", "O", "O", "O", "O", "O", "O", "O", "O", "O", "O", "O", "O", "O", "O", "O", "O", "O", "O", "O", "O", "O", "O", "O", "O", "O", "O", "O", "O", "O", "O", "O", "O", "O", "O", "O", "O", "O", "O", "O", "O", "O", "O", "O", "O", "O", "O", "O", "O", "O", "O", "O", "O", "O", "O", "O", "O", "O", "O", "O", "O", "O", "O", "O", "O", "O", "O", "O", "O", "O", "O", "O", "Si", "Si", "Si", "Si", "Si", "Si", "Si", "Si", "Si", "Si", "Si", "Si", "Si", "Si", "Si", "Si", "Si", "Si", "Si", "Si", "Si", "Si", "Si", "Si", "Si", "Si", "Si", "Si", "Si", "Si", "Si", "Si", "Si", "Si", "Si", "Si", "Si", "O", "O", "O", "O", "O", "O", "O", "O", "O", "O", "O", "O", "O", "O", "O", "O", "O", "O", "O", "O", "O", "O", "O", "O", "O", "O", "O", "O", "O", "O", "O", "O", "O", "O", "O", "O", "O", "O", "O", "O", "O", "O", "O", "O", "O", "O", "O", "O", "O", "O", "O", "O", "O", "O", "O", "O", "O", "O", "O", "O", "O", "O", "O", "O", "O", "O", "O", "O", "O", "O", "O", "O", "O", "O"], "positions_angstrom": [[9.08, 4.12, 0.95], [6.81, 10.69, 1.26], [4.62, 5.88, 1.29], [2.4, 1.84, 0.95], [11.25, 8.57, 1.19], [10.42, 0.61, 1.43], [8.19, 7.38, 1.4], [5.88, 2.79, 1.35], [3.55, 9.29, 1.09], [1.09, 4.96, 0.96], [9.24, 9.66, 3.71], [7.03, 5.1, 3.64], [4.59, 0.51, 3.6], [2.42, 7.3, 3.61], [0.26, 2.84, 3.61], [10.27, 6.28, 4.01], [7.92, 1.81, 4.01], [5.63, 8.56, 3.96], [3.42, 4.06, 4.01], [1.26, 10.84, 3.97], [9.07, 4.07, 6.28], [6.83, 10.85, 6.26], [4.55, 6.32, 6.26], [2.29, 1.79, 6.26], [0.07, 8.6, 6.25], [10.32, 0.63, 6.6], [8.08, 7.4, 6.58], [5.83, 2.87, 6.65], [3.64, 9.64, 6.6], [1.36, 5.11, 6.65], [9.19, 9.7, 8.86], [6.92, 5.2, 8.89], [4.72, 0.64, 8.93], [2.5, 7.4, 8.86], [0.18, 2.87, 8.92], [10.17, 6.39, 9.16], [7.9, 1.92, 9.33], [5.68, 8.67, 9.27], [3.41, 4.02, 9.33], [1.22, 10.78, 9.13], [9.01, 4.26, 11.47], [6.71, 10.93, 11.64], [4.44, 6.38, 11.41], [2.16, 1.55, 11.49], [0.12, 8.63, 11.41], [9.94, 0.41, 11.65], [8.2, 7.53, 11.82], [5.89, 3.04, 12.08], [3.34, 9.47, 12.28], [1.23, 5.25, 11.83], [8.64, 10.79, 7.16], [4.66, 4.25, 5.72], [0.17, 6.51, 5.72], [6.92, 8.79, 5.68], [1.91, 8.52, 7.13], [4.11, 1.74, 7.18], [6.4, 6.21, 7.11], [10.9, 3.96, 7.16], [9.13, 2.02, 5.75], [2.46, 11.05, 5.71], [5.39, 10.2, 7.63], [3.93, 8.05, 5.24], [0.83, 1.13, 7.58], [6.16, 1.3, 5.31], [10.68, 10.34, 5.25], [7.61, 3.43, 7.7], [9.86, 7.93, 7.63], [1.67, 3.54, 5.21], [8.44, 5.81, 5.2], [3.14, 5.64, 7.68], [1.98, 3.38, 7.91], [5.05, 10.32, 5.01], [4.26, 7.94, 7.84], [7.28, 3.56, 5.05], [0.51, 1.28, 5.01], [2.74, 5.8, 5.11], [8.74, 5.67, 7.81], [9.53, 8.08, 5.05], [11.0, 10.17, 7.8], [6.5, 1.16, 7.94], [7.5, 8.53, 8.32], [3.07, 10.78, 8.36], [9.74, 1.74, 8.41], [0.77, 6.24, 8.34], [10.3, 4.22, 4.52], [5.81, 6.5, 4.48], [3.49, 1.97, 4.46], [1.25, 8.75, 4.5], [8.07, 11.06, 4.53], [5.24, 3.94, 8.41], [3.02, 10.68, 3.02], [10.28, 4.33, 9.81], [5.29, 4.0, 3.03], [5.68, 6.58, 9.67], [0.72, 6.12, 2.94], [9.77, 1.62, 3.11], [3.52, 1.95, 9.97], [8.24, 11.22, 9.94], [7.48, 8.64, 2.98], [1.21, 8.73, 9.64], [9.56, 8.14, 10.21], [4.15, 7.88, 2.64], [0.63, 1.22, 10.08], [10.99, 10.19, 2.67], [2.72, 5.81, 10.23], [5.14, 10.43, 10.23], [7.27, 3.7, 10.38], [8.86, 5.59, 2.57], [2.01, 3.39, 2.43], [6.46, 1.02, 2.72], [7.67, 3.32, 2.42], [5.31, 10.06, 2.4], [0.94, 1.09, 2.45], [3.21, 5.57, 2.66], [3.87, 8.17, 10.51], [9.89, 7.91, 2.55], [10.67, 10.34, 10.33], [6.16, 1.45, 10.59], [1.6, 3.53, 10.6], [8.38, 5.95, 10.37], [9.11, 2.2, 11.13], [4.22, 1.61, 1.79], [1.85, 8.43, 1.9], [8.76, 10.71, 1.75], [10.87, 3.7, 1.85], [2.26, 10.81, 11.09], [11.26, 6.54, 11.0], [4.63, 4.29, 11.03], [6.55, 6.19, 1.88], [6.97, 8.92, 10.94], [1.06, 7.92, 22.07], [5.17, 10.35, 13.04], [5.74, 1.07, 22.52], [9.87, 8.16, 12.86], [0.8, 5.83, 13.75], [4.87, 4.15, 0.42], [1.82, 8.21, 12.27], [2.55, 7.42, 15.16], [4.94, 7.64, 0.22], [7.22, 3.26, 22.24], [2.85, 2.33, 15.44], [1.24, 10.88, 23.65], [1.87, 3.57, 25.48], [9.65, 7.97, 0.01], [4.53, 3.41, 13.55], [0.18, 5.5, 21.65], [6.36, 6.34, 12.13], [8.01, 0.96, 18.66], [9.68, 3.09, 18.67], [10.64, 4.79, 25.51], [2.5, 2.85, 24.11], [3.55, 3.9, 21.4], [2.82, 6.95, 24.64], [3.16, 3.5, 14.35], [7.3, 5.8, 18.97], [1.15, 5.42, 20.35], [6.57, 4.62, 21.67], [5.87, 8.68, 25.23], [2.28, 6.1, 14.29], [1.68, 0.66, 22.54], [4.68, 0.18, 21.69], [11.02, 1.76, 16.17], [0.45, 6.61, 22.81], [7.06, 8.91, 18.86], [7.8, 5.14, 14.11], [4.09, 1.82, 16.33], [0.33, 10.92, 19.94], [4.23, 1.85, 19.31], [0.28, 2.86, 13.39], [1.15, 11.06, 25.24], [10.15, 6.43, 25.25], [6.0, 3.59, 17.71], [8.42, 0.08, 19.95], [7.9, 1.92, 25.26], [4.78, 0.51, 13.74], [1.89, 8.9, 15.15], [10.31, 9.26, 13.99], [9.19, 8.93, 16.59], [5.46, 7.02, 22.87], [4.67, 8.78, 20.57], [9.38, 5.76, 16.69], [8.65, 2.17, 17.82], [1.54, 8.21, 20.55], [7.23, 1.67, 22.41], [11.04, 3.8, 18.09], [0.58, 10.45, 17.12], [6.09, 7.2, 13.54], [5.2, 10.1, 25.62], [3.07, 8.7, 20.38], [8.76, 5.78, 12.95], [5.07, 4.35, 21.19], [3.67, 1.39, 17.84], [4.76, 0.67, 15.37], [10.78, 5.01, 17.03], [4.08, 6.69, 23.63], [3.01, 5.79, 12.8], [6.08, 1.26, 13.09], [3.35, 3.66, 22.99], [7.27, 8.24, 13.52], [0.58, 1.23, 25.76], [7.24, 8.85, 0.27], [0.91, 11.28, 18.48], [0.34, 6.77, 0.32], [0.53, 9.34, 20.06], [4.61, 7.71, 13.13], [5.53, 2.76, 19.01], [5.04, 9.91, 21.67], [3.3, 1.74, 24.94], [0.55, 2.63, 17.29], [9.47, 1.56, 16.57], [7.46, 3.08, 17.27], [10.35, 6.75, 23.67], [8.68, 4.98, 15.45], [10.82, 3.98, 12.49], [1.26, 6.88, 19.66], [2.87, 6.01, 0.16], [7.44, 5.06, 20.39], [7.77, 9.14, 17.4], [4.7, 0.55, 20.11], [2.62, 5.09, 20.89], [7.98, 0.89, 21.25], [6.06, 5.16, 18.11], [9.27, 1.91, 0.29], [0.66, 4.31, 19.32], [10.96, 10.29, 12.9], [8.6, 5.56, 18.07], [7.41, 3.42, 25.62], [10.04, 11.25, 20.02], [2.72, 9.84, 14.15], [2.65, 8.48, 25.15], [7.78, 9.93, 19.88], [9.19, 9.59, 15.1], [0.28, 1.48, 12.59], [0.99, 0.44, 21.12], [0.38, 0.29, 15.96], [5.18, 7.43, 21.32], [2.89, 4.87, 15.15], [7.29, 7.37, 19.26], [6.46, 5.98, 14.59], [5.02, 3.15, 16.5], [7.45, 3.79, 13.19], [1.89, 3.27, 13.23], [8.43, 11.05, 12.56], [0.32, 8.7, 14.8], [1.37, 2.13, 23.14], [5.45, 9.05, 19.15], [6.49, 5.77, 22.81], [2.45, 10.92, 0.39], [11.17, 10.22, 0.04], [3.46, 1.0, 12.93], [8.6, 5.89, 25.81], [6.17, 8.22, 23.72], [10.44, 9.65, 17.37], [11.0, 2.67, 14.84], [9.49, 7.35, 16.42], [1.82, 9.51, 16.67], [1.61, 6.21, 23.84], [8.08, 1.41, 23.77], [3.28, 2.66, 20.35], [3.26, 0.45, 22.35], [6.71, 1.08, 0.15]]}, "run_times": ["r²SCAN relaxation (261 atoms): 95 s on 16 vCPUs (AMD EPYC).", "r²SCAN single point with a search for lower states in the DFT code (261 atoms): 261 s on 16 vCPUs (AMD EPYC).", "HSE06 relaxation (261 atoms): 481 s on 32 vCPUs (AMD EPYC).", "HSE06 single point with a search for lower states in the DFT code (261 atoms): 63 s on one H200.", "HISS single point with a search for lower states in the DFT code (261 atoms): 75 s on one H200.", "TASK single point with a search for lower states in the DFT code (261 atoms): 414 s on 16 vCPUs (AMD EPYC)."]}